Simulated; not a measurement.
{"material": "Hf0.5Zr0.5O2 with Al on 6.25% of the cation sites and Ta on 6.25% of the cation sites, as a (001) film at +2% biaxial strain", "wanted": "its permittivity, stiffness and piezoelectric constants", "series": ["Hf0.5Zr0.5O2 with 2 X on cation sites and 2 Ta on cation sites, in a cell of 32 formula units, as a (001) film at +2% strain: the element X changes", "Hf0.5Zr0.5O2 with 2 Al on cation sites and 2 Ta on cation sites, in a cell of 32 formula units, as a (001) film: the strain changes", "Fluorite oxides with 2 Al on cation sites and 2 Ta on cation sites, in a cell of 32 formula units, as a (001) film at +2% strain: the host changes"], "method": "Plane-wave PAW DFT in our DFT code, at 0 K, in a neutral periodic cell of 32 formula units, Hf14Zr14Al2Ta2O64, with a smooth cutoff centred at 570 eV (510 in HSE06). Structures were searched with the learned potential PET-MAD, and relaxed on the forces of r²SCAN+rVV10. The cations are in one fixed quasi-random arrangement. The search for the tetragonal phase leans against forms in which Hf and Zr lose their eighth bond, so such a form can lie lower. The film is a bulk cell with no surfaces, whose plane is held at this strain from the same composition's stress-free polar phase (positive is tensile). It can stretch and shear out of that plane. The other phases are clamped to that plane, each in the lowest of the orientations that fit it best. One that wasn't found may last in an orientation that fits less well. Values in r²SCAN, PBEsol and LDA are each relaxed again in that functional, on its own lattice. Gaps are between the last filled and the first empty level on four k-points that include Γ, after a search for lower electronic states, and HSE06's are on the r²SCAN+rVV10 structures. Optical permittivities and Born charges are by perturbation theory, on k-points that our DFT code refines. The ions' harmonic response, the stiffness and the Berry phases are by finite differences on the k-point (¼, ¼, ¼).", "definitions": "Permittivities are relative and at fixed strain, stiffnesses are at fixed field, and piezoelectric constants are the proper ones. All are those of one domain, with no part from moving walls, hopping defects or a change of phase. Axes 1, 2 and 3 are x, y and z, which lie along or near each cell's a, b and c. In the polar phase a is the long axis, and c points along the polarisation as counted from the fluorite structure. The tetragonal phase has a cell like the fluorite's, and its fourfold axis is that of its largest shift, which is usually a. d33f is along the normal of the film, with the plane across it clamped. A mean is a third of the trace. Stiffnesses are the slopes of the stress in the strained state, and C13 is that of σ3. The effective polar frequency is that at which one vibration with all the Born charges' strength would give the ions' part of the permittivity. The shifts are means along axis 3, for a field or a strain along it, and linearity is tested only there. Coordinations are Hoppe's effective ones.", "known_errors": ["Mean errors of r²SCAN+rVV10 against measurements at room temperature, with marks that were set beforehand: monoclinic and polar fluorites' static permittivity, 17% on 4 values (mark 25%); bulk yttria-stabilised zirconia's static permittivity, 21% on 4 values (mark 20%) and 44% on 1 change with doping, which misses; doped tetragonal and cubic films' static permittivity, 41% on 6 values (mark 25%), which misses; yttria-stabilised zirconia's optical permittivity, 9% on 1 value (mark 10%).", "For HfO2 and its alloys alone, the sizes were off by these amounts: static permittivity −31 to +145% (8 values).", "For ZrO2 and its alloys alone, the sizes were off by these amounts: static permittivity −11 to +27% (6 values); optical permittivity +9% (1 value).", "Laboratories differ by up to about half on these permittivities. Stiffnesses, piezoelectric constants, strained films and uncompensated vacancies weren't checked against measurements.", "Against denser k-meshes, in one or two doped cells, the semilocal permittivities, stiffnesses and e33 moved by 0.2% at most, and the shears' e by under 2%, but the one k-point splits tetragonal HfO2's two equal principal values by up to 6%.", "In 16 polar cells VASP, along our DFT code's patterns of shifts, differed on average by 2.9% in the ions' part of ε33, 3.7% in e33 and 0.6% in C33.", "In 3 doped hafnias, the standard deviation between two or three quasi-random arrangements was 0 to 2% in the monoclinic phase's mean static permittivity, 1 to 5% in the polar one's, 18 to 39% in the tetragonal one's and 7 to 43% in e33.", "In 5 doped zirconias, the standard deviation between two or three quasi-random arrangements was 0 to 1% in the monoclinic phase's mean static permittivity, 1 to 10% in the polar one's, 2 to 7% in the tetragonal one's and 3 to 32% in e33."], "doubts": ["Some of these results are doubtful; see the notes after them."], "phases": {"polar orthorhombic (Pca2₁)": {"not_found": "It distorted past our own limits for counting it as that phase, or changed its variant. It ended 0.32 Å rms from the pure polar phase, with 8 atoms over 0.7 Å from its sites, and 38% of the way to the monoclinic phase."}, "tetragonal (P4₂/nmc)": {"orientation": "It has its fourfold axis in the film's plane.", "mean_static_permittivity": {"r²SCAN+rVV10": 27.7, "r²SCAN": 24.5, "PBEsol": 25.9, "LDA": 27.5}, "static_permittivity_normal_to_the_film": {"r²SCAN+rVV10": 32.4, "r²SCAN": 28.4, "PBEsol": 30.2, "LDA": 30.8}, "static_permittivity's_principal_values": {"r²SCAN+rVV10": [17.5, 28.2, 37.5], "r²SCAN": [17.2, 25.0, 31.4], "PBEsol": [18.1, 26.9, 32.8], "LDA": [18.0, 28.9, 35.6]}, "mean_optical_permittivity": {"r²SCAN+rVV10": 4.75, "r²SCAN": 4.7, "PBEsol": 5.12, "LDA": 5.17}, "gap_eV": {"r²SCAN+rVV10": 4.43, "r²SCAN": 4.47, "PBEsol": 3.94, "LDA": 3.88, "HSE06": 5.57}, "lattice_constants_A": {"r²SCAN+rVV10": [5.357, 5.098, 5.013], "r²SCAN": [5.379, 5.11, 5.035], "PBEsol": [5.348, 5.096, 5.02], "LDA": [5.297, 5.058, 4.966]}, "share_of_Hf_and_Zr_with_eight_bonds_of_those_that_vacancies_allow": {"r²SCAN+rVV10": 0.25, "r²SCAN": 0.21, "PBEsol": 0.21, "LDA": 0.29}, "what_explains_them_in_r²SCAN+rVV10": {"angles_deg": [89.8, 88.6, 90.0], "volume_per_cation_site_A3": 34.22, "density_g_per_cm3": 7.91, "by_element": {"Al": {"coordination": 4.0, "bond_A": 1.807, "bader_charge_e": 2.59, "mean_born_charge_e": 3.25, "shift_against_O_pm_per_MV_per_cm": 0.9}, "Hf": {"coordination": 6.2, "bond_A": 2.122, "bader_charge_e": 2.73, "mean_born_charge_e": 5.18, "shift_against_O_pm_per_MV_per_cm": 1.23}, "Zr": {"coordination": 5.9, "bond_A": 2.12, "bader_charge_e": 2.69, "mean_born_charge_e": 5.25, "shift_against_O_pm_per_MV_per_cm": 1.21}, "Ta": {"coordination": 5.6, "bond_A": 1.997, "bader_charge_e": 3.02, "mean_born_charge_e": 6.02, "shift_against_O_pm_per_MV_per_cm": 1.27}, "O": {"coordination": 2.9, "bond_A": 2.088, "bader_charge_e": -1.36, "mean_born_charge_e": -2.57}}, "mean_stress_in_the_plane_GPa": 4.6, "anions'_mean_tetragonal_shift_along_a_b_c_A": [0.39, 0.01, 0.02], "effective_polar_frequency_per_cm": 268, "ions'_part_of_the_permittivity_33": {"linear": 27.6, "between fields of ±1 MV/cm": 27.8}}}, "monoclinic (P2₁/c)": {"orientation": "It has its long axis (when stress-free) in the film's plane and its twofold axis in the film's plane.", "mean_static_permittivity": {"r²SCAN+rVV10": 19.0, "r²SCAN": 19.4, "PBEsol": 19.8, "LDA": 18.8}, "static_permittivity_normal_to_the_film": {"r²SCAN+rVV10": 21.4, "r²SCAN": 21.8, "PBEsol": 22.3, "LDA": 21.2}, "static_permittivity's_principal_values": {"r²SCAN+rVV10": [16.0, 19.5, 21.5], "r²SCAN": [16.3, 19.9, 21.9], "PBEsol": [16.7, 20.2, 22.4], "LDA": [15.9, 19.2, 21.3]}, "mean_optical_permittivity": {"r²SCAN+rVV10": 4.69, "r²SCAN": 4.67, "PBEsol": 5.1, "LDA": 5.1}, "gap_eV": {"r²SCAN+rVV10": 4.1, "r²SCAN": 4.14, "PBEsol": 3.57, "LDA": 3.52, "HSE06": 5.2}, "lattice_constants_A": {"r²SCAN+rVV10": [5.357, 5.098, 5.093], "r²SCAN": [5.379, 5.11, 5.104], "PBEsol": [5.348, 5.096, 5.09], "LDA": [5.297, 5.058, 5.05]}, "what_explains_them_in_r²SCAN+rVV10": {"angles_deg": [89.5, 99.0, 90.0], "volume_per_cation_site_A3": 34.34, "density_g_per_cm3": 7.881, "by_element": {"Al": {"coordination": 5.3, "bond_A": 1.943, "bader_charge_e": 2.6, "mean_born_charge_e": 3.49, "shift_against_O_pm_per_MV_per_cm": 0.67}, "Hf": {"coordination": 6.6, "bond_A": 2.123, "bader_charge_e": 2.72, "mean_born_charge_e": 5.16, "shift_against_O_pm_per_MV_per_cm": 0.63}, "Zr": {"coordination": 6.5, "bond_A": 2.127, "bader_charge_e": 2.68, "mean_born_charge_e": 5.23, "shift_against_O_pm_per_MV_per_cm": 0.65}, "Ta": {"coordination": 6.6, "bond_A": 2.038, "bader_charge_e": 3.04, "mean_born_charge_e": 6.27, "shift_against_O_pm_per_MV_per_cm": 0.6}, "O": {"coordination": 3.3, "bond_A": 2.109, "bader_charge_e": -1.36, "mean_born_charge_e": -2.58}}, "mean_stress_in_the_plane_GPa": 0.8, "effective_polar_frequency_per_cm": 344, "ions'_part_of_the_permittivity_33": {"linear": 16.6, "between fields of ±1 MV/cm": 16.6}}}}, "changes": {"from": "Hf0.5Zr0.5O2 with Al on 6.25% of the cation sites and Ta on 6.25% of the cation sites, as a (001) film at 0% biaxial strain", "the tetragonal phase's static permittivity normal to the film, with its fourfold axis in the film's plane": {"r²SCAN+rVV10": -9.8, "r²SCAN": -11.8, "PBEsol": -9.0, "LDA": -7.3, "methods_agree_on_the_sign": "yes", "note": "In at least one method the other case's tetragonal cell is far from its pure phase."}}, "r²SCAN+rVV10_structure_of_the_tetragonal_phase": {"cell_A": [[10.714, 0.0, 0.0], [0.0, 10.197, 0.0], [0.247, 0.04, 10.023]], "fractional_positions": {"Al": "0.0008 0.0296 0.0026; 0.5066 0.4629 0.4942", "Hf": "0.0033 0.0139 0.5029; 0.0048 0.2649 0.7680; 0.9977 0.5115 0.5054; 0.9941 0.7814 0.2374; 0.2437 0.2512 0.4806; 0.2275 0.7488 0.4695; 0.5037 0.2266 0.2668; 0.5012 0.2284 0.7297; 0.5006 0.4871 0.9966; 0.4961 0.7101 0.2551; 0.7663 0.0270 0.7757; 0.7293 0.2530 0.0175; 0.7609 0.2579 0.5158; 0.7263 0.7576 0.0221", "Zr": "0.9911 0.2555 0.2383; 0.9938 0.5307 0.0051; 0.9981 0.7833 0.7681; 0.2421 0.0132 0.2247; 0.2672 0.9838 0.7242; 0.2614 0.2439 0.9800; 0.2555 0.4820 0.7236; 0.2612 0.7488 0.9704; 0.4980 0.9897 0.9932; 0.4940 0.9555 0.4856; 0.7472 0.9984 0.2697; 0.7493 0.4955 0.2693; 0.7686 0.5192 0.7672; 0.7607 0.7584 0.5239", "Ta": "0.2286 0.5115 0.2252; 0.4963 0.7109 0.7269", "O": "0.1585 0.1695 0.1382; 0.0905 0.1458 0.3786; 0.1666 0.1073 0.6122; 0.0931 0.1382 0.8950; 0.0799 0.4144 0.1389; 0.1674 0.3987 0.3675; 0.0963 0.3658 0.6144; 0.1618 0.3774 0.8699; 0.1496 0.6540 0.1222; 0.0767 0.6430 0.3669; 0.1669 0.6033 0.5969; 0.0979 0.6420 0.8739; 0.0762 0.9186 0.1144; 0.1437 0.8882 0.3548; 0.0964 0.8637 0.6056; 0.1658 0.8740 0.8530; 0.4032 0.1346 0.1165; 0.3433 0.1136 0.3690; 0.4239 0.0800 0.6244; 0.3498 0.1062 0.8640; 0.3261 0.3982 0.1159; 0.4147 0.3528 0.3958; 0.3374 0.3224 0.6403; 0.4173 0.3581 0.8745; 0.3967 0.6333 0.1021; 0.3249 0.6159 0.3468; 0.4270 0.5731 0.6124; 0.3492 0.6168 0.8433; 0.3268 0.8990 0.0858; 0.3907 0.8511 0.3555; 0.3472 0.8289 0.6107; 0.4227 0.8527 0.8524; 0.6495 0.1102 0.1352; 0.5919 0.0899 0.3793; 0.6681 0.1275 0.6371; 0.5967 0.1410 0.8842; 0.5745 0.3555 0.1230; 0.6683 0.3323 0.3570; 0.5930 0.3614 0.6065; 0.6662 0.4040 0.8932; 0.6440 0.6084 0.1320; 0.5770 0.5743 0.3761; 0.6598 0.6279 0.6427; 0.5866 0.6434 0.8797; 0.5710 0.8524 0.1260; 0.6484 0.8443 0.3781; 0.5872 0.8507 0.6295; 0.6696 0.9038 0.8989; 0.9015 0.1231 0.1180; 0.8475 0.1226 0.3840; 0.9177 0.1410 0.6314; 0.8416 0.1820 0.8686; 0.8379 0.3744 0.1256; 0.9106 0.3773 0.3791; 0.8467 0.3957 0.6261; 0.9221 0.4200 0.8622; 0.8950 0.6306 0.1464; 0.8292 0.6105 0.4073; 0.9153 0.6428 0.6395; 0.8464 0.6640 0.8890; 0.8288 0.8652 0.1446; 0.8993 0.8762 0.3893; 0.8467 0.8914 0.6448; 0.9222 0.9323 0.8821"}}, "notes_on_the_results": {"doubts": ["In every method the tetragonal cell has distorted with the cell's own period, and only 21 to 29% of the Hf and Zr that could have eight bonds keep them. That can halve its permittivity."]}, "run_times": ["one phase's search with PET-MAD, and its r²SCAN+rVV10 relaxations in our DFT code, 6 runs (96 atoms): 214 to 753 s each on 8 vCPUs (AMD EPYC).", "one phase's r²SCAN+rVV10 relaxations in our DFT code as a clamped film, with starts and steps from PET-MAD, 3 runs (96 atoms): 250 to 550 s each on 8 vCPUs (Intel Xeon).", "r²SCAN+rVV10 relaxations and responses to fields and strains, for 2 phases, in our DFT code (96 atoms): 2,499 s on 16 vCPUs (Intel Xeon).", "the phases relaxed again in r²SCAN, in our DFT code, with steps from PET-MAD (96 atoms): 206 s on 8 vCPUs (Intel Xeon).", "r²SCAN relaxations and responses to fields and strains, for 2 phases, in our DFT code (96 atoms): 1,117 s on 16 vCPUs (AMD EPYC).", "the phases relaxed again in PBEsol, in our DFT code, with steps from PET-MAD (96 atoms): 158 s on 8 vCPUs (AMD EPYC).", "PBEsol relaxations and responses to fields and strains, for 2 phases, in our DFT code (96 atoms): 778 s on 16 vCPUs (Intel Xeon).", "the phases relaxed again in LDA, in our DFT code, with steps from PET-MAD (96 atoms): 125 s on 8 vCPUs (AMD EPYC).", "LDA relaxations and responses to fields and strains, for 2 phases, in our DFT code (96 atoms): 1,274 s on 16 vCPUs (Intel Xeon).", "HSE06 single points in our DFT code, with a search for lower electronic states (96 atoms): 22 s on one H100."]}